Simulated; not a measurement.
{"formula": "IrGa2", "space_group": "Pnma", "property": "relaxed structure and formation energy", "method": {"name": "r²SCAN", "program": "our DFT code", "known_error": "On alloys and other crystals with few anions or none in our tests, it missed measured formation enthalpies by 0.05 eV per atom and volumes by 1.5% on average. Its competing phases and elements may have used any of our builds. Put on one zero, their energies agreed within 0.13 meV per atom in nine of ten, but about one magnetic run in fifty ended in another state."}, "notes": ["A learned potential took the relaxation's first steps, and DFT finished it. No distortion of lower symmetry was looked for, except any that an order of spins or orbitals brings, so the crystal may be unstable against one.", "The values with spin–orbit coupling rest on a further run, with no atom moved. All the others leave it out. In our tests on six compounds, our DFT code and VASP differed by 0.01 eV per atom on average in the coupling's effect on the formation energy.", "The hull is built from a list of measured and predicted phases of these elements, in the same method. Most of those were relaxed by a learned potential and then loosely by DFT, which in a few left the potential's cell as it was.", "In our tests the cohesive energies of 22 transition metals missed by 0.4 eV per atom on average, and a compound carries its elements' errors in proportion.", "The states at the Fermi level are averaged over about 0.1 eV.", "A label such as Ga1 counts that element's sites, in the structure's order.", "The formation energy is relative to fcc Ir and α-Ga."], "structure": {"cell": {"a": 5.732, "b": 3.785, "c": 8.303}, "sites": [["Ir", "4c", 0.2421, 0.25, 0.169], ["Ga", "4c", 0.3463, 0.25, 0.4671], ["Ga", "4c", 0.4429, 0.25, 0.8505]], "relaxed_in": "r²SCAN", "before_relaxation": {"source": "a calculated one from the Open Quantum Materials Database", "space_group": "Pnma", "cell": {"a": 5.819, "b": 3.813, "c": 8.354}, "sites": [["Ir", "4c", 0.2437, 0.25, 0.1668], ["Ga", "4c", 0.3475, 0.25, 0.4652], ["Ga", "4c", 0.443, 0.25, 0.8504]]}}, "values": {"formation_energy_eV_per_atom": -0.477, "energy_above_hull_meV_per_atom": 22, "cohesive_energy_eV_per_atom": 4.74, "band_gap_eV": 0.0, "states_at_fermi_level_per_eV_per_atom": 0.19, "unenhanced_sommerfeld_coefficient_mJ_per_K2_per_mol_of_atoms": 0.45, "density_g_per_cm3": 12.23, "volume_Å3_per_atom": 15.01, "magnetic_order": "none", "formation_energy_with_spin_orbit_eV_per_atom": -0.459, "band_gap_with_spin_orbit_eV": 0.0, "states_at_fermi_level_with_spin_orbit_per_eV_per_atom": 0.2, "dimensions_of_bonding": 3, "is_polar": false, "nearest_neighbours_Å": {"Ir–Ga": 2.54}, "neighbours": {"Ir": "9 Ga at 2.54 to 2.88 Å", "Ga1": "4 Ir (1 at 2.54, 1 at 2.55 and 2 at 2.58 Å) and 6 Ga (5 at 2.64 to 2.76 and 1 at 3.23 Å)", "Ga2": "5 Ir (2 at 2.62, 2 at 2.64 and 1 at 2.88 Å) and 8 Ga (3 at 2.70 to 2.76 and 5 at 3.19 to 3.32 Å)"}, "shortest_distances_of_other_pairs_Å": {"Ir–Ir": 3.17}, "lowest_mixture_of_other_formulas": [{"formula": "Ir4Ga9", "space_group": "I4_1/acd", "share_of_atoms": 0.619, "formation_energy_eV_per_atom": -0.486, "structure_is_by_analogy": true}, {"formula": "Ir3Ga5", "space_group": "P-4n2", "share_of_atoms": 0.381, "formation_energy_eV_per_atom": -0.517, "structure_is_from": "the Materials Project"}], "energy_above_that_mixture_meV_per_atom": 20}, "measured": ["Measured on Ga2Ir (Cmcm): volume 15.32 Å³/atom (diffraction)."], "notes_on_the_results": {"notes": ["The crystal lies 22 meV per atom above another structure of this formula, a measured one (COD 1535434) in space group Cmcm. That structure has a formation energy of −0.499 eV per atom and 15.3 Å³ per atom, and is listed with 18 atoms in its primitive cell. On its own mesh of k-points, that structure's gap is zero in r²SCAN.", "No lower state came from starting with parallel spins."]}, "run_times": {"relaxation_and_ground_state": ["The learned potential PET-MAD, first guess at the structure, which DFT may not use (12 atoms): 13 s on 4 vCPUs (AMD EPYC).", "Our DFT code, r²SCAN single point, 5 runs (12 atoms): from 26 s (48 k-points, spin-polarised) to 60 s (490 k-points) on 4 vCPUs (Intel Xeon), summing to 3.4 min.", "Our DFT code, r²SCAN relaxation (12 atoms, 210 k-points, 6 steps): 18 s on 16 vCPUs (Intel Xeon).", "Our DFT code, r²SCAN single point with band energies (12 atoms, 280 k-points, bands at 240 k-points): 21 s on 16 vCPUs (Intel Xeon).", "Our DFT code, r²SCAN single point with density of states (12 atoms, 108 k-points, 864-point k-mesh for the density of states): 23 s on 16 vCPUs (Intel Xeon).", "Our DFT code, r²SCAN+SOC single point with density of states (12 atoms, 108 k-points, 864-point k-mesh for the density of states): 43 s on 16 vCPUs (Intel Xeon).", "Together these used 43 vCPU-minutes."]}}